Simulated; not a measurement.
{"formula": "CuHg2AlS4", "space_group": "I-4", "property": "point defect", "of": {"defect": "Si on Al's site"}, "method": {"name": "HSE06 supercell at one k-point, with the atoms held where r²SCAN left them after a search in PBEsol, and corrected for its size", "program": "VASP 6.6.1, with our DFT code for the band gap and the permittivities, and pydefect 0.10.1 for the correction"}, "notes": ["Only the nearest neighbours are listed, so longer bonds may be left out.", "A shallow level's depth isn't the hybrid's own, since the model takes its mass and permittivity from the study in r²SCAN.", "The remaining notes are on the crystal's structure and ground state.", "r²SCAN puts Cu's and Ag's filled d levels too high, so such a compound's gap is typically 0.6 to 1.1 eV too narrow, and can close."], "caution": "Some of these results are doubtful; see the notes after them.", "structure": {"cell": {"a": 5.648, "c": 10.938}, "sites": [["Cu", "2a", 0, 0, 0], ["Hg", "2b", 0, 0, 0.5], ["Hg", "2c", 0, 0.5, 0.25], ["Al", "2d", 0, 0.5, 0.75], ["S", "8g", 0.2057, 0.2531, 0.8745]], "relaxed_in": "r²SCAN", "starting_structure": "a calculated one from the Alexandria database"}, "values": {"host_band_gap_eV": 1.33, "stable_charges": [1, 0], "transition_levels": [{"charges": "+1/0", "above_valence_band_eV": 1.33, "below_conduction_band_eV": 0.0, "kind": "shallow donor"}]}, "ground_state": {"method": "r²SCAN", "program": "our DFT code", "energy_above_hull_meV_per_atom": 16, "magnetic_order": "none"}, "notes_on_the_results": {"notes": ["Charges from +1 to −1 were calculated, in a supercell of 48 atoms whose images lie 10.5 Å apart. There, at one mean-value k-point, away from Γ, VASP relaxed eleven defect structures with PBEsol, and then, with r²SCAN, the best at each charge that the defect held. A relaxation stops, often at its first step in the second functional, once it is predicted to gain under 4 meV more in the first or 8 meV in the second, and that gain is counted. One that runs out of steps may have up to 50 meV left. The size correction (after Kumagai and Oba) uses a static permittivity of 14.1 to 19.0 by axis, from our DFT code's perturbation theory with r²SCAN. That functional gives this crystal a direct gap of only 0.50 eV, so the permittivity is a rough one, from a coarse k-mesh that avoids the points of high symmetry.", "VASP then ran HSE06 on two of the defect's structures and on the perfect cell, with the atoms held. Those are the states that were stable in r²SCAN or might become so, and the hybrid hasn't tested any other charge. The valence-band top is the perfect cell's highest level, moved by r²SCAN's step from its k-point to the true top, and the gap of 1.3 eV is HSE06's by our DFT code. These values leave out spin–orbit coupling, which narrows the ground state's gap by 0.03 eV.", "As the Fermi level rises through the gap, the defect's charge goes from +1 to 0. (+1/0) is shallow: no deeper state of its electron was found, and a hydrogen-like model with a calculated band mass of 0.14 free-electron masses binds it by under 0.01 eV. No negative state was found to be stable in the gap.", "Counting from the valence-band top, the study from r²SCAN's energies, in the same gap, has (+1/0) shallow, under 0.01 eV from the conduction-band bottom by a hydrogen-like model.", "At a charge of +1, it has 4 S at 2.16 Å, where Al had 4 S at 2.27 Å.", "In HSE06 some of the charge is in a band at a charge of 0, so that state is left out.", "At a charge of −1 the extra electrons spread widely from each of the search's usual starting structures that settled in PBEsol, whose conduction band lies too low. So four distorted starting structures were relaxed again at a k-point where that band lies 0.50 eV higher. The lowest structure that kept those electrons localised was relaxed in r²SCAN at the usual k-point, and kept them there too.", "These further numbers aren't settled. A state at a charge of 0 isn't counted, since some of the charge is in a band. If it is counted, then by HSE06's own states, at +1 and 0, (+1/0) lies 0.69 eV inside the conduction band. The energy of so spread an electron depends on the cell. At its one k-point, the perfect crystal's lowest empty level lies 1.00 eV above the conduction-band bottom, and the electron gains up to 0.12 eV by exchange with itself."], "on_the_method": {"known_error": "Twenty donors' levels were 0.13 eV from measured ones on average, but the eight deeper than 0.1 eV were 0.3 off and the worst 1.2."}}, "run_times": {"this_property": ["Our DFT code, r²SCAN single point (8 atoms, 4×4×4 k-mesh): 11 s on 4 vCPUs (Intel Xeon Platinum 8259CL).", "Our DFT code, HSE06 single point with band energies (8 atoms, 5×5×5 k-mesh, bands at 1 k-point): 36 s on 16 vCPUs (AMD EPYC).", "Our DFT code, r²SCAN single point with band energies (8 atoms, 5×5×5 k-mesh, bands at 4 k-points): 7 s on 4 vCPUs (Intel Xeon).", "Our DFT code, r²SCAN DFPT permittivity and Born charges with their ground state (8 atoms, 4×4×4 k-mesh): 10 min on 4 vCPUs (Intel Xeon Platinum 8259CL).", "Our DFT code, r²SCAN DFPT Γ-point phonons with their ground state (8 atoms, 4×4×4 k-mesh): 30 min on 4 vCPUs (Intel Xeon Platinum 8259CL).", "pydefect, finite-size charge corrections, 12 runs: 2 to 5 s each on 4 vCPUs, summing to 35 s.", "Its runs, timed or not, include those on the perfect crystal, and the semilocal search for the defect's structures."]}}